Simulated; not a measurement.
{"formula": "Cu3Mo2O8(OH)2", "space_group": "P-1", "property": "magnetic ordering temperature, exchange couplings and magnons", "method": {"name": "r²SCAN+U (U = 3 eV on Cu and 2.7 eV on Mo) fit to collinear orders' energies, with a classical Monte Carlo", "program": "The DFT code and UppASD 6.0.2", "known_error": "Our tests had too few crystals with such spins to give its error."}, "notes": ["These values belong to the calculated collinear order, which may well not be the real one, and another order would have others.", "The couplings are from the energies of collinear orders, with the relaxed crystal held. 27 runs were made, in cells of up to 34 atoms. The k-meshes have 24 to 48 points.", "Without a U, this fit gave KCuF₃ five times its measured temperature, so with spins on Cu its temperatures may be far too high.", "The model leaves out anisotropy, which can hold a collinear order against a small gain.", "The Curie–Weiss temperature is much rougher than an ordering temperature, and can have the wrong sign where couplings compete.", "A coupling's neighbours are the number of such pairs that an atom of its first site has, on average.", "With the same couplings, quantum spins S would have mean-field and Curie–Weiss temperatures (S + 1)/S times as large as these classical ones.", "With a U the couplings and magnons may still be too strong. Classical spins order too low, which can hide that in the temperature.", "An element's sites are numbered as they come in the structure.", "The remaining notes are on the crystal's structure and ground state.", "In our tests on ten oxides and oxychlorides of divalent Cu, the gap in r²SCAN with a U missed measured ones by 0.4 eV on average, and was from 1.0 too narrow to 0.4 too wide.", "r²SCAN+U can choose the wrong magnetic order, or give one to a crystal that really has none."], "caution": "The crystal's structure or ground state is in some doubt; see the notes after the results.", "values": {"curie_temperature_K": null, "mean_field_temperature_K": null, "curie_weiss_temperature_K": 3.3, "model_keeps_the_order": false, "magnon_bandwidth_meV": null, "mean_spins_with_what_they_induce_μB": {"Cu1": 1.0, "Cu2": 1.0}, "chief_couplings": [{"pair": "Cu1–Cu2", "distance_Å": 3.16, "neighbours": 2, "J_meV": 0.14}, {"pair": "Cu1–Cu2", "distance_Å": 3.2, "neighbours": 2, "J_meV": 0.31}, {"pair": "Cu1–Cu2", "distance_Å": 5.94, "neighbours": 2, "J_meV": -0.15}, {"pair": "Cu1–Cu2", "distance_Å": 6.08, "neighbours": 2, "J_meV": 0.05}, {"pair": "Cu1–Cu2", "distance_Å": 6.51, "neighbours": 2, "J_meV": -0.04}, {"pair": "Cu2–Cu2", "distance_Å": 4.78, "neighbours": 1, "J_meV": -0.08}, {"pair": "Cu2–Cu2", "distance_Å": 5.18, "neighbours": 1, "J_meV": 0.66}, {"pair": "Cu2–Cu2", "distance_Å": 5.38, "neighbours": 2, "J_meV": 0.08}, {"pair": "Cu2–Cu2", "distance_Å": 5.55, "neighbours": 1, "J_meV": -0.11}]}, "structure": {"cell": {"a": 5.377, "b": 5.595, "c": 7.577, "alpha": 103.56, "beta": 106.25, "gamma": 97.58}, "sites": [["Cu", "1a", 0, 0, 0], ["Cu", "2i", 0.2186, 0.5851, 0.1913], ["Mo", "2i", 0.3204, 0.7784, 0.692], ["O", "2i", 0.0374, 0.7893, 0.7715], ["O", "2i", 0.1101, 0.3192, 0.9397], ["O", "2i", 0.2232, 0.7619, 0.4472], ["O", "2i", 0.4345, 0.9516, 0.1724], ["O", "2i", 0.442, 0.5066, 0.7278], ["H", "2i", 0.2343, 0.3197, 0.8679]], "relaxed_in": "r²SCAN+U (U = 3 eV on Cu and 2.7 eV on Mo)", "starting_structure": "a measured one from the Crystallography Open Database"}, "ground_state": {"method": "r²SCAN+U", "program": "dft", "energy_above_hull_meV_per_atom": 0, "magnetic_order": "ferromagnetic", "kind_of_order_is_decided_in_this_method": false}, "notes_on_the_results": {"notes": ["They are fitted to E = −Σ J e·e over pairs of unit vectors, so a positive J favours parallel spins. There are 16 couplings, out to 6.5 Å, which take in those of longer bonds. Of the couplings, 7 are too small to tell from none, and taken as none. The fit has no separate term for one bond within that reach. The fit misses the energies by 0.02 meV per spin, where those energies span 1.2 meV per spin. So large a misfit could hide weak couplings that matter, so the results are rough. One of the orders lies 0.22 meV per spin below the calculated order.", "All of one atom's couplings add up to: Cu1 +0.64, Cu2 +0.96 meV.", "Cooled in UppASD, the model ends in another collinear order, 0.19 meV per spin below this order. That gain is 31.4% of the cooled state's energy. In that state the Cu2–Cu2 pairs at 5.38 Å that are parallel in this order have a mean cosine of −1.00, and the Cu1–Cu2 pairs at 5.94 Å that are parallel in this order have a mean cosine of −1.00.", "In a classical Monte Carlo (UppASD) the cooled state orders at 2.6 K, against 4.8 K in mean field. Since that state isn't the collinear order that was calculated, neither of its temperatures is given as a value. In one direction the order has next to no stiffness, so the Monte Carlo's figure depends much on the shape of the sample that was simulated, and isn't given as a value.", "The remaining notes are on the crystal's structure and ground state.", "The magnetic order is undecided, since the lowest states are too close to rank with confidence.", "The gap depends on the order: in r²SCAN+U and on the same k-points, another state, with opposed spins and no net moment, has a gap that is 0.07 eV wider."]}, "run_times": {"this_property": ["r²SCAN+U single point, 27 runs (spin-polarised): from 8 s (17 atoms, 48 k-points) to 32 s (34 atoms, 24 k-points) on 16 vCPUs (AMD EPYC), summing to 8.9 min.", "UppASD, classical Heisenberg Monte Carlo temperature scan with the model's ground state (3 spins and 15 couplings per cell, supercells of some thousands of spins): 34 s on 16 vCPUs (AMD EPYC).", "Together these used 2.5 vCPU-hours."]}}